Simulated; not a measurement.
{"formula": "MgCdO2", "space_group": "Pmmn", "property": "spin–orbit splittings at the band edges", "method": {"name": "r²SCAN with spin–orbit coupling", "program": "dft", "known_error": "In our tests on 11 semiconductors with no atom heavier than tellurium, r²SCAN's split-off energies were typically 5% under the measured ones (in Carrier and Wei, arXiv:cond-mat/0403409), while its gaps are usually too narrow, and its spin splittings have had only one test against measurement (Sakano et al., arXiv:1205.3005)."}, "notes": ["The bands, and so the gap, were made self-consistent with spin–orbit coupling, with no atom moved.", "The crystal has an inversion, which with time reversal keeps every level twofold, so no band's spins are split.", "Coordinates of k are in the reciprocal axes of the conventional cell.", "The remaining notes are on the crystal's structure and ground state.", "The gap of an oxide of Zn, Cd, In or tetravalent Sn in r²SCAN is often half the real one."], "caution": "The crystal's structure or ground state is in some doubt; see the notes after the results.", "values": {"r²SCAN_gap_without_the_coupling_eV": 1.71, "r²SCAN_gap_with_the_coupling_eV": 1.71, "valence_top_at": "near k = (0.06, 0.45, 0.5)", "conduction_bottom_at": "Γ", "valence_spin_splitting_meV": 0, "valence_spin_splitting_coefficient_α_eV_Å": 0, "conduction_spin_splitting_meV": 0, "conduction_spin_splitting_coefficient_α_eV_Å": 0}, "structure": {"origin_choice": 2, "cell": {"a": 3.12, "b": 4.499, "c": 6.416}, "sites": [["Mg", "2a", 0.25, 0.25, 0.115], ["Cd", "2a", 0.25, 0.25, 0.6302], ["O", "2b", 0.25, 0.75, 0.101], ["O", "2b", 0.25, 0.75, 0.6537]], "relaxed_in": "r²SCAN", "starting_structure": "a calculated one from the Open Quantum Materials Database"}, "ground_state": {"method": "r²SCAN", "program": "dft", "energy_above_hull_meV_per_atom": 69, "magnetic_order": "none"}, "notes_on_the_results": {"notes": ["Without the coupling, neither edge is a threefold level that lies clear of the other bands, so no split-off energy is given.", "The remaining notes are on the crystal's structure and ground state.", "Another structure of this formula, one from OQMD in space group R-3m, lies 10 meV per atom below the crystal."]}, "run_times": {"this_property": ["r²SCAN+SOC single point with band energies (8 atoms, 108 k-points, with a search for the band edges over many further k-points): 7 s on 16 vCPUs (AMD EPYC)."]}}